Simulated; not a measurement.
{"formula": "LiPb2YTe4", "space_group": "P2/m", "property": "electric field gradients and quadrupole couplings", "method": {"name": "r²SCAN+rVV10", "program": "dft", "known_error": "In our tests on 74 crystals, 83 quadrupole couplings of various elements lay typically 10% from the measured ones, and within 25% four times in five, though small ones can be far off."}, "notes": ["The gradients are for atoms at rest. Vzz is the tensor's principal value of largest size. A coupling is the size of eQVzz/h, for the isotope's tabulated quadrupole moment Q (Stone, IAEA, INDC(NDS)-0833, 2021). A site's number counts its element's sites in the structure's order.", "Spin–orbit coupling is left out, which can move the gradients at and beside Pb and Te. In our tests it moved some heavy elements' by next to nothing, and Bi's in Bi₂Se₃ by over half.", "We haven't compared a gradient at Pb1 and Pb2 with measurement, so the known error doesn't cover it.", "The remaining notes are on the crystal's structure and ground state.", "The ground state's two gaps alone don't show whether spin–orbit coupling has inverted the bands.", "Without spin–orbit coupling, the gap in r²SCAN+rVV10 of a compound of Pb, Bi or Po can be far wider than the real one, as it is in PbTe and Bi₂Te₃.", "With spin–orbit coupling a gap in r²SCAN+rVV10 is usually too narrow, unless the bands are inverted, so it needn't be nearer the real one than the gap without."], "values": {"sites": {"Li": {"Vzz_1e21_V_per_m2": 0.024, "asymmetry": 0.1, "Vzz_axis": "towards a neighbouring Te", "isotope": "7Li", "quadrupole_coupling_size_MHz": 0.023, "highest_NQR_line_MHz": 0.012}, "Pb1": {"Vzz_1e21_V_per_m2": -9.51, "asymmetry": 0.38}, "Pb2": {"Vzz_1e21_V_per_m2": 7.46, "asymmetry": 0.0}, "Y": {"Vzz_1e21_V_per_m2": -2.91, "asymmetry": 0.08}, "Te1": {"Vzz_1e21_V_per_m2": -6.65, "asymmetry": 0.47}, "Te2": {"Vzz_1e21_V_per_m2": 4.85, "asymmetry": 0.53}}}, "structure": {"cell": {"a": 7.653, "b": 4.457, "c": 7.788, "beta": 108.83}, "sites": [["Li", "1a", 0, 0, 0], ["Pb", "1f", 0, 0.5, 0.5], ["Pb", "1g", 0.5, 0, 0.5], ["Y", "1e", 0.5, 0.5, 0], ["Te", "2m", 0.253, 0, 0.7679], ["Te", "2n", 0.2439, 0.5, 0.2309]], "relaxed_in": "r²SCAN+rVV10", "starting_structure": "a calculated one from the Alexandria database"}, "ground_state": {"method": "r²SCAN+rVV10", "program": "dft", "energy_above_hull_meV_per_atom": 46, "magnetic_order": "none"}, "run_times": {"this_property": ["r²SCAN+rVV10 single point with electric field gradients (8 atoms, 144 k-points): 36 s on 4 vCPUs (Intel Xeon)."]}}